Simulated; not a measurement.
{"formula": "BaYCoMnO5", "space_group": "P4mm", "property": "orbital make-up of the electronic states", "method": {"name": "r²SCAN+U (U = 2.3 eV on Co and 1.7 eV on Mn), with Löwdin's projections of the states", "program": "our DFT code", "known_error": "In our tests on eleven compounds of Cr to Ni, VASP's U, which acts on other orbitals than our DFT code's, gave the d states 1 to 9 points more of the valence edge, in one made the lowest empty state another band's, and moved the d states' centre up by up to 0.4 eV and the anion's p down by up to 0.6 in the five where those were compared, while another choice of orbitals often changes a share by 10 to 60% of itself."}, "notes": ["Our DFT code projects the states on free atoms' orbitals, made orthogonal by Löwdin's method, and our own script averages over energy, so counts and shares are approximate.", "A shell's centre is the mean energy of the middle 80% of its filled states, over all its element's atoms, and its marks are the means around their 10% and 90% points. Its count includes its share of the bonds, so a formally empty shell has one too.", "What a shell has below the lowest energy that is counted, as in the 2s bands of N, O and F, is left out, so its count can be short.", "Energies are from the Fermi level, and states are counted down to −12 eV, or −17 for Ba 5p. A shell may have gaps between its marks, so its centre is a mean and needn't be a level. Weight in a distant band can pull a mark far out, and the centre too.", "The U lowers the filled states of the shell that it acts on and raises the empty ones, so these figures depend on its size.", "Densities of states are of both spins, and are converged to about 5%, except beside narrow peaks and in dips. Those at the Fermi level are averaged over about 0.1 eV, so beside a steep edge they take in its tail.", "The rest of the states lies in shells that aren't named, such as most elements' outer s, or in no orbital, as between the atoms. Most metals' empty p shells aren't projected on, so their neighbours' counts and shares take in part of that weight.", "The empty d shell of Ba is projected on for the shares, and not for the counts.", "The d shells of Ba and Y are wide enough to take in part of the neighbours' states, so their weight in the filled states and at the Fermi level can be too high.", "These states are calculated without spin–orbit coupling, which would split Ba 5p.", "The remaining notes are on the crystal's structure and ground state.", "r²SCAN+U can choose the wrong magnetic order, or give one to a crystal that really has none.", "With a U, an order of the d orbitals can distort a crystal far more than it really does."], "caution": "The crystal's structure or ground state is in some doubt; see the notes after the results.", "structure": {"cell": {"a": 3.899, "c": 7.587}, "sites": [["Ba", "1a", 0, 0, 0], ["Y", "1a", 0, 0, 0.4823], ["Co", "1b", 0.5, 0.5, 0.2537], ["Mn", "1b", 0.5, 0.5, 0.7241], ["O", "1b", 0.5, 0.5, 0.9886], ["O", "2c", 0.5, 0, 0.3067], ["O", "2c", 0.5, 0, 0.6778]], "relaxed_in": "r²SCAN+U (U = 2.3 eV on Co and 1.7 eV on Mn)", "starting_structure": "a calculated one from the Materials Project"}, "values": {"filled_shells": {"Ba 5p": {"electrons_per_atom": 5.9, "centre_eV": -12.17, "lower_mark_eV": -12.5, "upper_mark_eV": -11.1}, "Y 4d": {"electrons_per_atom": 1.2, "centre_eV": -4.28, "lower_mark_eV": -6.1, "upper_mark_eV": -2.2}, "Co 3d": {"electrons_per_atom": 7.1, "centre_eV": -3.59, "lower_mark_eV": -6.0, "upper_mark_eV": -0.9}, "Mn 3d": {"electrons_per_atom": 5.0, "centre_eV": -4.09, "lower_mark_eV": -6.1, "upper_mark_eV": -1.4}, "O 2p": {"electrons_per_atom": 5.1, "centre_eV": -3.64, "lower_mark_eV": -5.9, "upper_mark_eV": -1.7}}, "states_at_the_fermi_level_per_eV_per_atom": 0.11, "mean_states_per_eV_per_atom_in_ranges_from_the_fermi_level": {"−1.5 to 0 eV": 0.26, "−0.3 to 0 eV": 0.11, "0 to 0.3 eV": 0.09, "0 to 1.5 eV": 0.06}, "shares_at_the_fermi_level_percent": {"O 2p": 39, "Mn 3d": 39, "Co 3d": 12, "Y 4d": 1, "the rest": 10}, "states_at_the_fermi_level_per_eV_per_atom_of_its_element": {"Ba 5d": 0.003, "Y 4d": 0.009, "Co 3d": 0.12, "Mn 3d": 0.39, "O 2p": 0.079}}, "ground_state": {"method": "r²SCAN+U", "program": "our DFT code", "energy_above_hull_meV_per_atom": 39, "magnetic_order": "ferrimagnetic", "kind_of_order_is_decided_in_this_method": false}, "notes_on_the_results": {"notes": ["Within 1.5 eV of the Fermi level the density of states, per eV and atom and averaged over about 0.1 eV, is highest (0.61) at the lower end of that range. Within 1.5 eV of the Fermi level it is lowest (0.027) at the upper end of that range.", "The remaining notes are on the crystal's structure and ground state.", "The crystal's relaxation began in space group Cmm2 with 18 atoms in the primitive cell, and ended within 0.03 Å of the higher symmetry of space group P4mm.", "Another structure of this formula, one from the Materials Project in space group P4/nmm, lies 30 meV per atom below the crystal.", "The electrons with a U may settle in several states, and this is the lowest that a search found in this cell.", "The crystal comes out as a metal with its U, which suits insulators: a U favours moments, and an order of charges or orbitals that would open a gap can be missed."]}, "run_times": {"this_property": ["Our DFT code, r²SCAN+U single point with density of states, 2 runs (18 atoms, 245 k-points, 1,296-point k-mesh for the density of states, spin-polarised): 4.6 to 4.8 min each on 16 vCPUs (AMD EPYC).", "Of these, the runs added for the analysis of the shells (methods run: r²SCAN+U) used 76 vCPU-minutes.", "Of these, the runs added for the analysis of the Fermi level (methods run: r²SCAN+U) used 73 vCPU-minutes.", "A calculation may also rest on runs that weren't added for it."]}}